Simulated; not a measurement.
{"reaction": "Co(acac)(C2H4)2 → Co(C2H4)2 + acac", "what": "Loss of acac from (acetylacetonato)bis(ethylene)cobalt as a radical, in the gas", "ligands": {"acac": "acetylacetonato", "C2H4": "ethylene"}, "about": "Each species is calculated as one uncharged molecule in vacuum, in its lowest form found, whatever its form in a real solid, liquid or vapour. Molecules are chosen to fill series, and some have never been made.", "series": ["Loss of acac from M(acac)(C2H4)2 as a radical, in the gas", "Loss of X from Co(C2H4)2X as a radical, in the gas"], "method": {"program": "The DFT code, in Gaussian basis sets, with all electrons and scalar relativity (X2C).", "structures": "Shapes, conformers and spins were searched with the learned potential OrbMol-v2. The lowest few of each spin were then relaxed in PBE0-D3(BJ), which also gave the harmonic vibrations. That used x2c-TZVPPall on C and H, and the energies' basis on other atoms.", "energies": "Single points on those structures, each with a search for lower electronic states, in x2c-TZVPPall (quadruple zeta from K on) with added diffuse functions, and with no counterpoise correction. Open shells are unrestricted, and so is a singlet where that lowers it. Each species has the spin that is lowest in ωB97M-V, which is the main method. ωB97M(2) is a double hybrid. Its second-order term can fail badly for a partly filled d shell, above all in the first row.", "CCSD(T)": "On restricted Hartree–Fock orbitals, in x2c-TZVPPall, plus MP2's change on going to x2c-QZVPPall with added diffuse functions. Hf to Hg instead have cc-pwCVTZ-PP and cc-pwCVQZ-PP, with core potentials. The valence is correlated, with any shells just under it, and the rest is frozen. It isn't extrapolated to a complete basis.", "thermal_terms": "An ideal gas at 1 bar, of rigid rotors with PBE0-D3(BJ)'s unscaled harmonic vibrations. The entropy of modes under about 100 cm⁻¹ is damped by Grimme's formula. Only one conformer counts, so entropies and free energies of floppy molecules are rough. All the methods share these terms, and the spin–orbit shift.", "charges_and_bond_orders": "Intrinsic charges and spin populations come from the DFT code's own form of intrinsic atomic orbitals, and bond orders are Wiberg–Mayer indices in similar orbitals.", "spin_orbit_coupling": "Only degenerate radicals' first-order lowering is counted, from their PBE0 orbitals, or for a free atom from the DFT code's built-in PBE atom."}, "check_against_measurements": "This reaction counts as unchecked, as the check had too few cases like it. On 30 measured transition metals' bond enthalpies (nearly all to F, Cl or methyl, and none of them to Zr or Hf), ωB97M-V is off by a mean of 18 kJ/mol (4.8%), and passes the marks that were set beforehand.", "check_of_the_search": "Of 139 random reactions that were searched again, with 2.5 times the effort and other random starts, 0 of 263 species and 2 of 32 saddles came out over 4 kJ/mol lower. The largest fall in a barrier was 41 kJ/mol (13%). The reaction enthalpies moved by a mean of 0.1 kJ/mol (0.04%). That leaves out 1 whose repeat hadn't ended.", "doubts": ["Some of these results are doubtful; see the notes after them."], "products_less_reactants": {"enthalpy_at_298_K_kJ_per_mol": {"ωB97M-V": 340.6, "PBE0-D3(BJ)": 335.0, "r²SCAN-D4": 330.5, "ωB97M(2)": 282.9, "CCSD(T)": 336.4}, "agreement": "The 5 values agree on its sign. They span 58 kJ/mol, or 17% of ωB97M-V's.", "its_parts_kJ_per_mol": {"ωB97M-V electronic energy": 355.9, "spin–orbit shift": 0.0, "PBE0-D3(BJ) zero-point energy": -16.4, "heating to 298 K": 1.1}, "PBE0-D3(BJ)_entropy_at_298_K_J_per_mol_K": 186, "ωB97M-V_Gibbs_energy_at_1_bar_kJ_per_mol": {"298 K": 285, "500 K": 246, "700 K": 208}, "D3(BJ)_dispersion's_part_of_PBE0's_value_kJ_per_mol": 19.2}, "the_broken_bond_in_PBE0-D3(BJ)": {"ligand": "acac", "binds": "by 2 of its 2 possible donor atoms", "distances_Å": {"Co–O": [1.922, 2.025]}, "sum_of_those_bonds'_orders": 0.52, "ligand's_intrinsic_charge_e": -0.7, "ligand's_Bader_charge_e": -0.74, "electronic_energy_to_part_the_unrelaxed_fragments_kJ_per_mol": 489, "their_relaxation_afterwards_kJ_per_mol": {"the rest": -84, "the ligand": -55}}, "ceilings_on_the_rate": {"method": "A rough ceiling, as no path was searched: the equilibrium constant, times the rate at which the two products would rejoin if every collision of hard spheres 5 Å across did so, and at most kT/h. A barrier to rejoining, a change of spin or the need to line up makes the real rate lower, perhaps by powers of ten. It's the forward rate alone, in the high-pressure limit, so a small molecule at a reactor's pressure can be far slower, and a surface far faster. The rates aren't checked against measurements, and an error of 10 kJ/mol changes one 8-fold at 300 °C. The methods share their entropies, whose error can be tenfold too, and isn't in the spread.", "200 °C": {"log10_of_the_rate_per_s": {"ωB97M-V": -18.0, "PBE0-D3(BJ)": -17.4, "r²SCAN-D4": -16.9, "ωB97M(2)": -11.7, "CCSD(T)": -17.6}, "spread_across_methods_in_powers_of_ten": 6.4, "in_ωB97M-V": {"set_by": "the products' parting", "ΔH_kJ_per_mol": 340, "log10_of_the_prefactor_of_exp(−ΔH/RT)_per_s": 19.4}}, "300 °C": {"log10_of_the_rate_per_s": {"ωB97M-V": -11.5, "PBE0-D3(BJ)": -11.0, "r²SCAN-D4": -10.6, "ωB97M(2)": -6.2, "CCSD(T)": -11.1}, "spread_across_methods_in_powers_of_ten": 5.3, "in_ωB97M-V": {"set_by": "the products' parting", "ΔH_kJ_per_mol": 339, "log10_of_the_prefactor_of_exp(−ΔH/RT)_per_s": 19.4}}, "400 °C": {"log10_of_the_rate_per_s": {"ωB97M-V": -6.9, "PBE0-D3(BJ)": -6.4, "r²SCAN-D4": -6.1, "ωB97M(2)": -2.4, "CCSD(T)": -6.5}, "spread_across_methods_in_powers_of_ten": 4.5, "in_ωB97M-V": {"set_by": "the products' parting", "ΔH_kJ_per_mol": 338, "log10_of_the_prefactor_of_exp(−ΔH/RT)_per_s": 19.3}}}, "species": [{"species": "Co(acac)(C2H4)2", "name": "(acetylacetonato)bis(ethylene)cobalt", "formula": "C9H15CoO2", "spin": "triplet", "⟨S²⟩_in_ωB97M-V": 2.072, "spins_tried": ["singlet", "triplet"], "electronic_energies_of_other_low_spins_over_this_one_kJ_per_mol": {"singlet": {"ωB97M-V": 40.5, "PBE0-D3(BJ)": 48.8, "r²SCAN-D4": 17.1, "ωB97M(2)": -69.8}}, "starts_relaxed": {"by the learned potential": 66, "by DFT, until clearly higher": 5}, "in_PBE0-D3(BJ)": {"bonds_to_the_centre": [{"ligand": "acac", "count": 1, "binds": "by 2 of its 2 possible donor atoms", "distances_Å": {"Co–O": [1.922, 2.025]}, "sum_of_those_bonds'_orders": 0.52, "ligand's_intrinsic_charge_e": -0.7}, {"ligand": "C2H4", "count": 2, "binds": "by 2 of its 2 possible donor atoms", "distances_Å": {"Co–C": [2.059, 2.153]}, "sum_of_those_bonds'_orders": 0.71, "ligand's_intrinsic_charge_e": -0.2}], "angles_degrees": {"C2H4–Co–C2H4": [115], "C2H4–Co–O": [99, 120], "O–Co–O": [95]}, "centre's_charge_e": {"intrinsic": 1.1, "Bader": 0.99}, "centre's_intrinsic_spin_population": 2.08, "dipole_moment_D": 0.42, "highest_filled_level_eV": -5.61, "orbital_gap_eV": 4.69, "zero_point_energy_kJ_per_mol": 577.9, "entropy_at_298_K_J_per_mol_K": 523, "strongest_harmonic_infrared_bands_[cm⁻¹,km/mol]": [[1294, 110], [1451, 192], [1510, 159], [1568, 403], [1652, 511]], "atoms_Å": "Co 0.000 0.000 0.000; C 2.164 -3.280 -1.480; C 1.801 -1.853 -1.187; O 0.726 -1.698 -0.532; C 2.642 -0.836 -1.641; C 2.452 0.545 -1.454; C 3.475 1.489 -2.023; O 1.490 1.082 -0.845; H 2.263 -3.824 -0.538; H 1.350 -3.750 -2.036; H 3.088 -3.369 -2.047; H 3.523 -1.139 -2.188; H 3.886 2.098 -1.215; H 2.982 2.171 -2.718; H 4.285 0.975 -2.536; C -1.579 0.170 -1.312; C -1.518 1.376 -0.660; H -1.071 0.021 -2.259; H -2.326 -0.572 -1.053; H -2.234 1.620 0.113; H -0.949 2.204 -1.064; C -0.064 1.249 1.751; C 0.425 -0.005 2.015; H 0.599 2.068 1.502; H -1.071 1.519 2.040; H -0.190 -0.760 2.495; H 1.492 -0.204 2.000"}}, {"species": "Co(C2H4)2", "name": "bis(ethylene)cobalt", "formula": "C4H8Co", "spin": "doublet", "⟨S²⟩_in_ωB97M-V": 0.913, "starts_relaxed": {"by the learned potential": 32, "by DFT, until clearly higher": 2}, "in_PBE0-D3(BJ)": {"bonds_to_the_centre": [{"ligand": "C2H4", "count": 2, "binds": "by 2 of its 2 possible donor atoms", "distances_Å": {"Co–C": [1.981, 1.981]}, "sum_of_those_bonds'_orders": 1.05, "ligand's_intrinsic_charge_e": -0.31}], "angles_degrees": {"C2H4–Co–C2H4": [180]}, "centre's_charge_e": {"intrinsic": 0.62, "Bader": 0.54}, "centre's_intrinsic_spin_population": 1.5, "dipole_moment_D": 0.0, "highest_filled_level_eV": -5.22, "orbital_gap_eV": 4.4, "zero_point_energy_kJ_per_mol": 275.8, "entropy_at_298_K_J_per_mol_K": 336, "strongest_harmonic_infrared_bands_[cm⁻¹,km/mol]": [[487, 45], [868, 24], [909, 24], [1246, 146], [1533, 46]], "atoms_Å": "Co 0.000 0.000 0.000; C -0.834 -0.948 -1.527; C 0.505 -0.667 -1.796; H -1.628 -0.334 -1.941; H -1.144 -1.939 -1.208; H 1.269 -1.433 -1.693; H 0.785 0.172 -2.426; C 0.350 0.195 1.941; C -0.019 1.419 1.383; H -0.366 -0.404 2.497; H 1.392 -0.036 2.143; H 0.728 2.169 1.138; H -1.030 1.801 1.493"}}, {"species": "acac", "name": "the neutral radical of the acetylacetonato ligand", "formula": "C5H7O2", "smiles": "CC(=O)C=C(C)[O]", "spin": "doublet", "⟨S²⟩_in_ωB97M-V": 0.77}], "notes_on_the_results": {"doubts": ["The reaction energy by ωB97M(2) lies 48 kJ/mol outside the range of ωB97M-V, PBE0-D3(BJ) and r²SCAN-D4. Either side may be wrong, as where one determinant describes a species badly.", "The methods disagree on the spin of Co(acac)(C2H4)2: the singlet is lower in ωB97M(2). Every value is for the triplet.", "In ωB97M-V, Co(C2H4)2 is a mixture of spins (⟨S²⟩ is 0.91, against 0.75 for a pure doublet), and its energy isn't corrected for that.", "The DFT code warned of Co(C2H4)2 in CCSD(T) (failed full ci check), so that method's value is less sure."]}, "run_times": ["search over shapes, conformers and spins, with the learned potential OrbMol-v2, 3 runs (13 to 27 atoms): 49 to 490 s each on 4 vCPUs (AMD EPYC).", "PBE0-D3(BJ) relaxations and vibrations, in the DFT code (27 atoms): 1,224 s on 16 vCPUs (AMD EPYC).", "single points in four functionals, with PBE0's charges and bond orders, in the DFT code, 2 runs (27 atoms): 320 to 406 s each on 16 vCPUs (AMD EPYC).", "PBE0-D3(BJ) relaxations and vibrations, in the DFT code, 2 runs (13 to 14 atoms): 62 to 439 s each on 4 vCPUs (AMD EPYC).", "single points in four functionals, with PBE0's charges and bond orders, in the DFT code, 2 runs (13 to 14 atoms): 60 to 281 s each on 4 vCPUs (AMD EPYC).", "CCSD(T) in a triple-zeta basis, and MP2 in a quadruple-zeta one, in the DFT code (27 atoms): 248 s on one H200.", "CCSD(T) in a triple-zeta basis, and MP2 in a quadruple-zeta one, in the DFT code, 2 runs (13 to 14 atoms): 330 to 1,329 s each on 16 vCPUs (AMD EPYC).", "PBE0-D3(BJ) single points of the two unrelaxed fragments, in the DFT code (13 atoms): 24 s on 8 vCPUs (AMD EPYC)."]}